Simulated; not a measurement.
{"formula": "AgGaSe2", "space_group": "I-42d", "property": "point defect", "of": {"defect": "Ga on Ag's site"}, "method": {"name": "HSE06 supercell at one k-point, with the atoms held where r²SCAN left them after a search in PBEsol, and corrected for its size", "program": "VASP 6.6.1, with our DFT code for the band gap and the permittivities, and pydefect 0.10.1 for the correction", "known_error": "This sort of defect wasn't checked systematically, but donors' levels deeper than 0.1 eV were 0.3 eV from measured ones on average, and anion vacancies' 0.5 eV."}, "notes": ["Charges from +2 to 0 were calculated, in a supercell of 48 atoms whose images lie 11.0 Å apart. There, at one mean-value k-point, away from Γ, VASP relaxed ten defect structures with PBEsol, and then, with r²SCAN, the best at each charge that the defect held. A relaxation stops, often at its first step in the second functional, once it is predicted to gain under 4 meV more in the first or 8 meV in the second, and that gain is counted. One that runs out of steps may have up to 50 meV left. The size correction (after Kumagai and Oba) uses a static permittivity of 10.6.", "The remaining notes are on the crystal's structure and ground state.", "r²SCAN puts Cu's and Ag's filled d levels too high, so such a compound's gap is typically 0.6 to 1.1 eV too narrow, and can close."], "caution": "Some of these results are doubtful; see the notes after them.", "values": {"host_band_gap_eV": 1.4, "stable_charges": [2, 1, 0], "further_charges_may_be_stable": true, "transition_levels": [{"charges": "+2/+1", "above_valence_band_eV": 1.09, "below_conduction_band_eV": 0.31}, {"charges": "+1/0", "above_valence_band_eV": 1.15, "below_conduction_band_eV": 0.25}]}, "structure": {"cell": {"a": 6.016, "c": 10.995}, "sites": [["Ag", "4a", 0, 0, 0], ["Ga", "4b", 0, 0, 0.5], ["Se", "8d", 0.2823, 0.25, 0.125]], "relaxed_in": "r²SCAN", "starting_structure": "a measured one from the Crystallography Open Database"}, "ground_state": {"method": "r²SCAN", "program": "our DFT code", "energy_above_hull_meV_per_atom": 0, "magnetic_order": "none"}, "notes_on_the_results": {"notes": ["VASP then ran HSE06 on four of the defect's structures and on the perfect cell, with the atoms held. Those are the states that were stable in r²SCAN or might become so, and the hybrid hasn't tested any other charge. The valence-band top is the perfect cell's highest level, moved by r²SCAN's step from its k-point to the true top, and the gap of 1.4 eV is HSE06's by our DFT code.", "As the Fermi level rises through the gap, the defect's charge goes from +2 to +1, then 0. (+2/+1) lies 1.09 eV above the valence-band top and 0.31 eV below the conduction-band bottom. (+1/0) lies 1.15 eV above the valence-band top and 0.25 eV below the conduction-band bottom. No negative state was found to be stable in the gap.", "Counting from the valence-band top, the study from r²SCAN's energies, in the same gap, has (+2/+1) at 0.97 eV; (+1/0) at 1.09 eV.", "At a charge of +2, it has 4 Se at 2.48 Å, where Ag had 4 Se at 2.65 Å. At a charge of +1, with one unpaired electron and 36% of the atoms' spin on one Ga, it has 4 Se at 2.63 Å, where Ag had 4 Se at 2.65 Å. At a charge of 0, it has 4 Se at 2.70 to 3.27 Å and 1 Ag at 3.11 Å, where Ag had 4 Se at 2.65 Å, and lies 0.9 Å off the site.", "No run was made at a negative charge, since the search stops where PBEsol shows no level of the defect's own for more electrons, so such a state isn't ruled out.", "Places off the site weren't searched at a charge of +2, and so small an ion may lie lower at one. Only the nearest neighbours are listed, so longer bonds may be left out.", "The charge +1 is stable by only 0.03 eV, which is within this method's error, so it may not be stable at all."]}, "run_times": {"this_property": ["Our DFT code, r²SCAN single point (8 atoms, 75 k-points): 5 s on 4 vCPUs (Intel Xeon 6975P-C).", "Our DFT code, HSE06 single point with band energies (8 atoms, 75 k-points, bands at 2 k-points): 47 s on 16 vCPUs (AMD EPYC).", "Our DFT code, r²SCAN single point with band energies (8 atoms, 5×5×5 k-mesh, bands at 4 k-points): 12 s on 4 vCPUs (AMD EPYC).", "Our DFT code, r²SCAN DFPT Γ-point phonons, permittivity and Born charges with their ground state (8 atoms, 5×5×5 k-mesh, 5×5×5 k-mesh for the density and further k-points of its own for the field's response): 45 s on 16 vCPUs (AMD EPYC).", "pydefect, finite-size charge corrections, 17 runs: 2 to 3 s each on 4 vCPUs (AMD EPYC), summing to 40 s.", "Its runs, timed or not, include those on the perfect crystal, and the semilocal search for the defect's structures."]}}